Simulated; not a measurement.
{"formula": "SnCl2", "space_group": "Pnma", "property": "the gap's shift by zero-point motion and by warming, and its slope", "method": {"name": "the gap with temperature, starting from the crystal as relaxed in r²SCAN+rVV10", "program": "VASP 6.6.1; our DFT code; the learned potential PET-OMAD; the learned potential PET-MAD", "settings": {"functional": "r2SCAN"}, "run_in": "r²SCAN", "in_general": "Second-order perturbation theory (Allen, Heine and Cardona, non-adiabatic) shifts the ground state's band edges by PBEsol's or r²SCAN's harmonic phonons, corrected for long polar waves. Thermal expansion comes from a learned potential, which relaxes the crystal itself, and its effect from the ground state's method. Anharmonicity, spin–orbit coupling and excitons are omitted. PBE's zero-point shifts mostly lie within 25% of measured ones (Miglio and others, 2020), and slopes are usually too gentle. A run that names no functional takes r²SCAN where the tool allows that for the crystal, and otherwise PBEsol. In our tests on 15 crystals, r²SCAN's zero-point shifts were 40% over measured ones at the median. PBEsol's shifts are ABINIT's or Quantum ESPRESSO 7.5's, with our own pseudopotentials. r²SCAN's are VASP's, from displaced supercells. Our scripts join the sums and work out α, the expansion, supercells' force constants and, outside ABINIT, the longest waves."}, "caution": "Some of these results are doubtful; see the notes after them.", "values": {"zero-point_shift_of_the_gap_with_r²SCAN's_phonons_in_meV": null, "shift_of_the_gap_at_300_K_from_the_static_crystal's_with_r²SCAN's_phonons_in_meV": null, "change_of_the_gap_with_temperature_near_300_K_with_r²SCAN's_phonons_in_meV/K": null, "change_of_the_gap_with_temperature_near_300_K_at_a_fixed_lattice_with_r²SCAN's_phonons_in_meV/K": null, "zero-point_shift_of_the_gap_at_a_fixed_lattice_with_r²SCAN's_phonons_in_meV": null, "shift_of_the_gap_at_300_K_at_a_fixed_lattice_with_r²SCAN's_phonons_in_meV": null, "band_gap_at_300_K_with_r²SCAN's_phonons_in_eV": null, "Fröhlich_coupling_α_of_the_more_strongly_coupled_carrier_with_r²SCAN's_phonons": null}, "structure": {"cell": {"a": 7.828, "b": 4.315, "c": 9.305}, "sites": [["Sn", "4c", 0.2306, 0.25, 0.0708], ["Cl", "4c", 0.0226, 0.25, 0.848], ["Cl", "4c", 0.143, 0.25, 0.4222]], "relaxed_in": "r²SCAN+rVV10", "starting_structure": "a measured one from the Crystallography Open Database"}, "notes_on_the_results": {"notes": ["The gap with temperature, by the non-adiabatic theory of Allen, Heine and Cardona in VASP, with r²SCAN's electrons and harmonic phonons in the ground state's own cell: not settled. In r²SCAN a phonon branch is imaginary or nearly so between the wave vectors that were calculated. Either the crystal is close to a distortion or the interpolation fails, and harmonic averages can't be trusted. What was calculated follows, but may be far off, and counts as no value. Between the ground state's band edges this calculation has a gap of 3.41 eV.", "At a fixed lattice, zero-point motion moves the valence edge (at a point near k = (0, 0.33, 0)) by +163 meV and the conduction edge (at the zone-boundary point k = (0.5, 0, 0.5)) by −127, and so the gap by −290. At 300 K these are +414, −321 and −735 meV.", "For comparison, the long-range field of polar phonons alone would bind a hole by 128 meV (α = 5.5, with ⟨√m⟩² = 1.4 electron masses), and an electron by 123 meV (α = 5.4, with ⟨√m⟩² = 1.4 electron masses). That is Fröhlich's αħω, with ε∞ = 4.7, ε₀ = 57.2 and a mean polar phonon of 23 meV. The Born charges and ε∞ are by perturbation theory in our DFT code, with r²SCAN.", "The phonons' mean energy is 15 meV. The atoms' root mean square displacements along one axis at 0 and 300 K are, in pm: Cl 6.5 and 17.9; Sn 5.4 and 20.6.", "The crystal distorts, or has imaginary modes at rest or under a slight strain, in the learned potential PET-OMAD, which relaxes the structure in place of DFT. The thermal expansion is left out, since in the learned potential PET-MAD, which relaxes the structure in place of DFT, the crystal's phonons, averaged over its pulls and pushes, have an imaginary mode of 30i cm⁻¹. It may be unstable, or turn so under a slight strain, but a potential can also invent such a mode.", "Without the expansion there are no totals. At a fixed lattice, the gap changes by −1.912 meV/K near 300 K. None of these shifts is settled.", "The phonons were calculated in one supercell, of 96 atoms and with one wave vector for its electrons, and interpolated to a mesh of 12×18×8, with a correction for longer polar waves. Halving that mesh moves the shifts at 0 and 300 K by 33 and 52 meV, and the slope by 0.33 meV/K, so they are rough. The sum's broadening, of 20 meV, makes the polar phonons' part of the slope a tenth or two too steep. Some phonons come out imaginary or next to zero from the interpolation, and the imaginary ones are left out. Sn moves so far that anharmonicity, which is left out, probably matters at 300 K.", "A second run, in a wider supercell, could outlast the 20 hours that a run is given here."]}, "run_times": {"this_calculation": ["Our DFT code, r²SCAN single point (12 atoms, 36 k-points): 7 s on 4 vCPUs (Intel Xeon).", "Our DFT code, r²SCAN DFPT permittivity and Born charges with their ground state (12 atoms, 36 k-points, 96-point k-mesh for the field's response in a reduced basis): 50 s on 16 vCPUs (AMD EPYC).", "The learned potential PET-OMAD, relaxation, and quasi-harmonic phonons in supercells (12-atom unit cell): 1.9 min on 4 vCPUs (AMD EPYC).", "The learned potential PET-MAD, relaxation, and quasi-harmonic phonons in supercells (12-atom unit cell): 2.5 min on 4 vCPUs (AMD EPYC).", "Our DFT code, r²SCAN+rVV10 single point with band energies (12 atoms, 36 k-points, bands at 1 k-point): 10 s on 4 vCPUs (Intel Xeon)."]}}